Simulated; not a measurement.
{"formula": "CaNi2Pt3", "space_group": "P6/mmm", "property": "magnetic ordering temperature, exchange couplings and magnons", "method": {"name": "r²SCAN linear response, with a classical Monte Carlo", "program": "The DFT code and UppASD 6.0.2"}, "notes": ["The spins are turned slightly, with all the electrons free to relax, and the energy is mapped on E = −Σ J e·e over pairs of unit vectors, so a positive J favours parallel spins.", "The Curie–Weiss temperature is much rougher than an ordering temperature, and can have the wrong sign where couplings compete.", "A coupling's neighbours are the number of such pairs that an atom of its first site has, on average.", "The values leave out spin–orbit coupling."], "caution": "Some of these results are doubtful; see the notes after them.", "values": {"neel_temperature_K": 96, "mean_field_temperature_K": 119, "curie_weiss_temperature_K": -105, "model_keeps_the_order": true, "magnon_bandwidth_meV": 138, "fastest_magnon_speed_km_per_s": 63, "mean_spins_with_what_they_induce_μB": {"Ni": 0.56}, "chief_couplings": [{"pair": "Ni–Ni", "distance_Å": 3.07, "neighbours": 3, "spins": "parallel", "J_meV": 1.61}, {"pair": "Ni–Ni", "distance_Å": 4.02, "neighbours": 2, "spins": "opposed", "J_meV": 2.32}, {"pair": "Ni–Ni", "distance_Å": 5.05, "neighbours": 6, "spins": "opposed", "J_meV": -3.72}, {"pair": "Ni–Ni", "distance_Å": 5.32, "neighbours": 6, "spins": "parallel", "J_meV": 0.36}, {"pair": "Ni–Ni", "distance_Å": 7.34, "neighbours": 6, "spins": "opposed", "J_meV": -0.62}, {"pair": "Ni–Ni", "distance_Å": 10.05, "neighbours": 12, "spins": "opposed", "J_meV": -0.21}, {"pair": "Ni–Ni", "distance_Å": 13.52, "neighbours": 6, "spins": "opposed", "J_meV": -0.49}]}, "structure": {"cell": {"a": 5.318, "c": 4.015}, "sites": [["Ca", "1a", 0, 0, 0], ["Ni", "2c", "1/3", "2/3", 0], ["Pt", "3g", 0.5, 0, 0.5]], "relaxed_in": "r²SCAN", "starting_structure": "a calculated one from the Alexandria database"}, "ground_state": {"method": "r²SCAN", "program": "dft", "energy_above_hull_meV_per_atom": 63, "magnetic_order": "antiferromagnetic"}, "notes_on_the_results": {"notes": ["The state that began with all its spins parallel has lost its moments, and lies 13 meV per spin above this order in r²SCAN, which is far less than parallel spins do in the model. So its spins don't follow the model, and none of these values can be relied on.", "In this calculation it is a metal.", "All of one atom's couplings add up to: Ni +30.8 meV. In such a sum each counts as positive where it favours this order. The model fades them out between 12 and 24 Å, and each sum is of the faded ones, though the chief couplings are given whole. In the model, parallel spins lie 29 meV per spin above this order, with the structure held.", "In the model this order is stable against every small turn, so no spiral, canting or other order lies lower.", "Moments this small change their size as they turn, which the model leaves out, so the temperatures may be wrong by a factor of two or more. Couplings that oppose this order cancel 38% of those that favour it. The Monte Carlo's figure is sensitive to errors in that share.", "The magnons are from linear spin-wave theory without anisotropy. The long waves' speed in the slowest direction couldn't be settled. The higher magnons would be broadened by the electrons' spin flips. The model holds these small moments at a fixed size, so its magnons may be far off.", "The response is on a k-mesh of 600 points, with a smearing of 0.1 eV.", "A metal's distant couplings converge slowly. In our test on 142 metals of up to 16 atoms, by the force theorem, a k-mesh 1.5 times as fine, with the couplings faded out by 36 Å, changed the mean-field temperature by a median 1%. It changed those stiffnesses and magnon speeds that we would give as values by a median 3%, and one in ten by over 14%, and it reversed the order's stability against small turns in 9 of the metals.", "The remaining notes are on the crystal's structure and ground state.", "Only some starts reach its moments, and DFT often gives such a metal moments that the real one lacks, so this one's may not be real."]}, "run_times": {"this_property": ["r²SCAN single point (12 atoms, 100 k-points, spin-polarised, light settings): 17 s on 4 vCPUs (Intel Xeon).", "r²SCAN single point with exchange couplings (12 atoms, 600 k-points, spin-polarised): 3.8 min on 16 vCPUs (Intel Xeon).", "UppASD, classical Heisenberg Monte Carlo temperature scan with the model's ground state and spin waves (4 spins and 2,294 couplings per cell, supercells of some thousands of spins): 3.6 min on 4 vCPUs (AMD EPYC).", "Together these used 76 vCPU-minutes."]}}